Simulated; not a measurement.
{"formula": "LiAu5", "space_group": "Cmmm", "property": "optical response and colour of a metal", "method": {"name": "r²SCAN", "program": "dft", "known_error": "In our tests on 21 metals, its reflectance near 633 nm missed the measured one by 4 percentage points in the median, but by 19 to 28 in copper, TiN and AuAl₂, and in an earlier test by 38 in VN."}, "notes": ["The spectrum is that of independent particles, without local fields or spin–orbit coupling. The free electrons' damping isn't calculated, but taken as 0.1 eV. The transitions between bands are smeared by 0.1 eV, and their lifetimes, which would smooth peaks and dips, are left out.", "A reflectance is a flat surface's at normal incidence, and the colour is that of its mirror reflection in daylight. They and ε are means over polarisations. The film is free-standing and has that mean ε, and the sunlight is AM1.5G. The sphere is far smaller than the wavelength, and a value for a range is a mean over photon energy.", "r²SCAN puts the filled d bands of Au too high, so any transitions from them begin too low, in a true metal by some tenths of an eV.", "The lowest plasmon is taken as the first energy at which ε₁ rises through zero with an ε₂ under 2, or under 5 if that zero is sharp."], "structure": {"cell": {"a": 3.955, "b": 12.475, "c": 4.075}, "sites": [["Li", "2a", 0, 0, 0], ["Au", "2c", 0.5, 0, 0.5], ["Au", "4i", 0, 0.3404, 0], ["Au", "4j", 0, 0.164, 0.5]], "relaxed_in": "r²SCAN", "starting_structure": "a calculated one from the Alexandria database"}, "values": {"unscreened_plasma_energy_of_free_electrons_eV": 7.02, "least_unscreened_plasma_energy_over_polarisations_eV": 6.83, "polarisation_of_plasmon_and_onset": "none, as they are those of the mean ε", "lowest_plasmon_eV": null, "interband_onset_eV": null, "reflectance_percent": {"450 nm": 46, "550 nm": 67, "633 nm": 80, "650 nm": 81}, "permittivity_at_633_nm": {"ε1": -14, "ε2": 7.2}, "interband_ε2": {"0.5 eV": 90, "0.75 eV": 47, "1 eV": 27, "1.25 eV": 18, "1.5 eV": 13, "2 eV": 6.2, "3 eV": 7.8, "5 eV": 4.8}, "plasmonic_quality_−ε1/ε2_at_633_nm": 1.9, "colour_CIELAB": {"L*": 86, "a*": 4, "b*": 20, "C*": 20}, "sunlight_absorbed_by_an_opaque_piece_percent": 25, "daylight_through_a_10_nm_film_percent": 46, "width_of_hyperbolic_range_eV": 0.0, "absorption_of_a_small_sphere_in_water_um2_per_um3": {"400 to 700 nm": 29, "700 to 1350 nm": 2.4}, "mean_interband_ε2_from_800_to_2500_nm": 35}, "ground_state": {"method": "r²SCAN", "program": "dft", "energy_above_hull_meV_per_atom": 0, "magnetic_order": "none"}, "notes_on_the_results": {"notes": ["The free electrons' plasma energy is 7.02 eV (6.8 along a, 7.0 along b and 7.3 along c). The mean ε₁ first rises through zero at 7.26 eV, but with an ε₂ of 3.4 that is too damped to count as a plasmon. With such a loss a zero counts only if its width is under a fifth of its energy, and this one's width is more than that energy. The mean ε has no plasmon up to 22 eV.", "Up to 8 eV, the mean ε₂ of the transitions between bands has a local peak of 8.8 at 3.3 eV. It is already over 1 at 0.3 eV, the lowest energy that is looked at, so no onset is given.", "At 633 nm, depending on the polarisation, it reflects 78% along a, 77% along b and 85% along c, a contrast of 8 points.", "The absorption of a small sphere of it in water has no strong, clear peak between 0.5 and 5 eV, but rises to 87 μm² per μm³ by 5 eV. The sphere's plasmon needs ε₁ near −3.5 and a small ε₂.", "From 6.31 eV to 7.68 eV, ε₁ is negative for one polarisation and positive for another, and that is the widest of several such stretches. But to count as hyperbolic it has to be larger in size than ε₂ in both, and no such range is 0.05 eV wide. Within that stretch it comes nearest at 6.76 eV, where ε is −0.20 + 3.7i along a, 0.08 + 3.7i along b and −0.17 + 3.7i along c."]}, "run_times": {"this_property": ["r²SCAN single point with independent-particle optics (6 atoms, 576 k-points, 81 bands, k·p interpolation between the k-points): 1.8 min on 4 vCPUs (Intel Xeon)."]}}